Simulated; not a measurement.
{"formula": "LaNiSi2", "space_group": "R-3m", "property": "relaxed structure and formation energy", "method": {"name": "r²SCAN", "program": "dft", "known_error": "On alloys and other crystals with few anions or none in our tests, it missed measured formation enthalpies by 0.05 eV per atom and volumes by 1.5% on average. Its competing phases and elements may have used any of our builds. Put on one zero, their energies agreed within 0.13 meV per atom in nine of ten, but about one magnetic run in fifty ended in another state."}, "notes": ["A learned potential took the relaxation's first steps, and DFT finished it. No distortion of lower symmetry was looked for, except any that an order of spins or orbitals brings, so the crystal may be unstable against one.", "The hull is built from a list of measured and predicted phases of these elements, in the same method. Most of those were relaxed by a learned potential and then loosely by DFT, which in a few left the potential's cell as it was.", "In our tests the cohesive energies of 22 transition metals missed by 0.4 eV per atom on average, and a compound carries its elements' errors in proportion.", "The states at the Fermi level are averaged over about 0.1 eV.", "The formation energy is relative to double hcp La, ferromagnetic fcc Ni and diamond Si."], "values": {"formation_energy_eV_per_atom": -0.801, "energy_above_hull_meV_per_atom": 31, "cohesive_energy_eV_per_atom": 5.28, "band_gap_eV": 0.0, "states_at_fermi_level_per_eV_per_atom": 0.38, "unenhanced_sommerfeld_coefficient_mJ_per_K2_per_mol_of_atoms": 0.89, "density_g_per_cm3": 5.78, "volume_Å3_per_atom": 18.23, "magnetic_order": "none", "dimensions_of_bonding": 3, "is_polar": false, "nearest_neighbours_Å": {"Ni–Si": 2.35, "La–Si": 3.09}, "neighbours": {"La": "8 Si (6 at 3.09 and 2 at 3.38 Å), 6 Ni at 3.55 Å and 6 La at 3.92 Å", "Ni": "6 Si at 2.35 Å", "Si": "3 Ni at 2.35 Å, 3 Si at 2.60 Å and 4 La (3 at 3.09 and 1 at 3.38 Å)"}, "shortest_distances_of_other_pairs_Å": {"Ni–Ni": 3.92}, "lowest_mixture_of_other_formulas": [{"formula": "La2Ni3Si5", "space_group": "Ibam", "share_of_atoms": 0.625, "formation_energy_eV_per_atom": -0.765, "structure_is_by_analogy": true}, {"formula": "La2NiSi3", "space_group": "P6/mmm", "share_of_atoms": 0.375, "formation_energy_eV_per_atom": -0.876, "structure_is_by_analogy": true}], "energy_above_that_mixture_meV_per_atom": 6}, "structure": {"cell": {"a": 3.918, "c": 16.453}, "sites": [["La", "3a", 0, 0, 0], ["Ni", "3b", 0, 0, 0.5], ["Si", "6c", 0, 0, 0.2057]], "relaxed_in": "r²SCAN", "before_relaxation": {"source": "a calculated one from the Alexandria database", "space_group": "R-3m", "cell": {"a": 3.947, "c": 16.331}, "sites": [["La", "3a", 0, 0, 0], ["Ni", "3b", 0, 0, 0.5], ["Si", "6c", 0, 0, 0.2066]]}}, "notes_on_the_results": {"notes": ["The crystal lies 31 meV per atom above another structure of this formula, one from the Materials Project in space group Cmcm. That structure has a formation energy of −0.832 eV per atom and 18.0 Å³ per atom, and is listed with 8 atoms in its primitive cell. On its own mesh of k-points, that structure's gap is zero in r²SCAN. The Materials Project or the COD lists a sample in that space group.", "No lower state came from starting with parallel or opposed spins."]}, "run_times": {"relaxation_and_ground_state": ["The learned potential PET-OMat, first guess at the structure, which DFT may not use (4 atoms): 12 s on 4 vCPUs (Intel Xeon).", "r²SCAN single point, 8 runs: from 5 s (4 atoms, 500 k-points, light settings) to 18 s (8 atoms, 250 k-points, spin-polarised, light settings) on 4 vCPUs (Intel Xeon), summing to 79 s.", "r²SCAN single point (8 atoms, 392 k-points, spin-polarised, light settings): 8 s on 16 vCPUs (Intel Xeon).", "r²SCAN relaxation (4 atoms, 675 k-points, 6 steps): 9 s on 4 vCPUs (Intel Xeon).", "r²SCAN relaxation (4 atoms, 3,136 k-points, 5 steps): 11 s on 16 vCPUs (Intel Xeon).", "r²SCAN single point with band energies (4 atoms, 700 k-points, bands at 305 k-points): 10 s on 4 vCPUs (Intel Xeon).", "Together these used 12 vCPU-minutes."]}}